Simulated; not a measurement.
{"formula": "La6Sb2Te3Se", "space_group": "C2/m", "property": "electric field gradients and quadrupole couplings", "method": {"name": "r²SCAN+rVV10", "program": "dft", "known_error": "In our tests on 74 crystals, 83 quadrupole couplings of various elements lay typically 10% from the measured ones, and within 25% four times in five, though small ones can be far off."}, "notes": ["The gradients are for atoms at rest. Vzz is the tensor's principal value of largest size. A coupling is the size of eQVzz/h, for the isotope's tabulated quadrupole moment Q (Stone, IAEA, INDC(NDS)-0833, 2021). A site's number counts its element's sites in the structure's order.", "Spin–orbit coupling is left out, which can move the gradients at and beside Sb and Te. In our tests it moved some heavy elements' by next to nothing, and Bi's in Bi₂Se₃ by over half."], "caution": "Some of these results are doubtful; see the notes after them.", "structure": {"cell": {"a": 19.848, "b": 4.535, "c": 9.107, "beta": 103.76}, "sites": [["La", "4i", 0.1592, 0, 0.5837], ["La", "4i", 0.1684, 0, 0.079], ["La", "4i", 0.4997, 0, 0.2676], ["Sb", "4i", 0.3346, 0, 0.1682], ["Te", "2a", 0, 0, 0], ["Te", "4i", 0.3309, 0, 0.6653], ["Se", "2c", 0, 0, 0.5]], "relaxed_in": "r²SCAN+rVV10", "starting_structure": "a calculated one from the Alexandria database"}, "values": {"sites": {"La1": {"Vzz_1e21_V_per_m2": 4.24, "asymmetry": 0.19, "isotope": "139La", "quadrupole_coupling_size_MHz": 21.1, "highest_NQR_line_MHz": 4.51}, "La2": {"Vzz_1e21_V_per_m2": 0.35, "asymmetry": 0.13, "isotope": "139La", "quadrupole_coupling_size_MHz": 1.75, "highest_NQR_line_MHz": 0.374}, "La3": {"Vzz_1e21_V_per_m2": -4.61, "asymmetry": 0.03, "isotope": "139La", "quadrupole_coupling_size_MHz": 23.0, "highest_NQR_line_MHz": 4.92}, "Sb": {"Vzz_1e21_V_per_m2": 1.26, "asymmetry": 0.64, "Vzz_axis": "at 45° to its shortest bond (to La)", "isotope": "121Sb", "quadrupole_coupling_size_MHz": 16.5, "highest_NQR_line_MHz": 4.63}, "Te1": {"Vzz_1e21_V_per_m2": -4.03, "asymmetry": 0.56}, "Te2": {"Vzz_1e21_V_per_m2": 1.81, "asymmetry": 0.93}, "Se": {"Vzz_1e21_V_per_m2": -1.84, "asymmetry": 0.01}}}, "ground_state": {"method": "r²SCAN+rVV10", "program": "dft", "energy_above_hull_meV_per_atom": 12, "magnetic_order": "none"}, "notes_on_the_results": {"notes": ["At Sb, a coarser mesh of k-points changes the gradient by 6%.", "By Löwdin's projections, Sb's p orbital along the axis of Vzz holds 1.30 electrons, and the two across it 1.29 each on average. These counts move charge from anions to cations, so they compare only between sites with like neighbours, and to about 0.03 electron. In our tests an imbalance of under 0.2 electron followed the gradient poorly.", "At La1, La2, La3, Te1, Te2 and Se, a coarser mesh of k-points may change the gradient by up to a quarter, or by 0.04 × 10²¹ V/m² where it is small.", "Where the asymmetry is near 1, Vzz's sign and axis say little."]}, "run_times": {"this_property": ["r²SCAN+rVV10 single point with electric field gradients, 2 runs (12 atoms): 24 s (240 k-points) and 39 s (525 k-points) on 16 vCPUs (AMD EPYC).", "r²SCAN+rVV10 single point (12 atoms, 240 k-points): 43 s on 16 vCPUs (AMD EPYC).", "Together these used 28 vCPU-minutes."]}}